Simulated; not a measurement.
{"formula": "RbSb2Po4", "space_group": "P-1", "property": "point defect", "of": {"defect": "Po vacancy", "site": ["Po", "2i", 0.3815, 0.6213, 0.0971]}, "method": {"name": "r²SCAN+rVV10 supercell at one k-point, searched from several starting structures in PBEsol, corrected for its size, and set against HSE06's band edges", "program": "VASP 6.6.1, with our DFT code for the band edges and the permittivity, and pydefect 0.10.1 for the correction", "known_error": "This sort of defect wasn't checked systematically, but donors' levels deeper than 0.1 eV were 0.4 eV from measured ones on average, and anion vacancies' 0.6 eV; formation energies were 0.5 eV off for Schottky and Frenkel pairs, nearly all in halides, and a like calculation of neutral oxygen vacancies was 0.8 eV off."}, "notes": ["Charges from +2 to −2 were calculated, in a supercell of 56 atoms whose images lie 13.3 Å apart. There, at one mean-value k-point, away from Γ, VASP relaxed 16 defect structures with PBEsol, and then, with r²SCAN+rVV10, the best at each charge that the defect held. A relaxation stops, often at its first step in the second functional, once it is predicted to gain under 4 meV more in the first or 8 meV in the second, and that gain is counted. One that runs out of steps may have up to 50 meV left. The size correction (after Kumagai and Oba) uses a static permittivity of 23 to 80 by axis. Of three sites it is on the one that is lowest at a charge of 0, by 0.33 and 0.51 eV in PBEsol. Its other charges were started only there, and on another site its levels may differ. Of the four sites that Po has, only three were calculated.", "Two or more of the vacancy's holes can bond the anions around it in many ways, and the search began from few of those. In our tests on cations' vacancies a wider one lowered some states by over 1 eV, and changed the stable charges of 25 of 38, mostly by adding a positive one low in the gap. So at the charges that hold that many holes the energy may be too high, and a stable charge or a level may be missing or wrong.", "The remaining notes are on the crystal's structure and ground state.", "Nearly all the compounds of Po from which the hull is built are copies of like elements' compounds, so a missing competing phase is likelier than usual.", "The ground state's band edges weren't searched for again with spin–orbit coupling, so its gap with that may be too wide. The ground state's two gaps alone don't show whether spin–orbit coupling has inverted the bands.", "Without spin–orbit coupling, the gap in r²SCAN+rVV10 of a compound of Pb, Bi or Po can be far wider than the real one, as it is in PbTe and Bi₂Te₃."], "caution": "Some of these results are doubtful; see the notes after them.", "structure": {"cell": {"a": 7.032, "b": 7.656, "c": 10.478, "alpha": 79.26, "beta": 83.03, "gamma": 74.39}, "sites": [["Rb", "2i", 0.1681, 0.1928, 0.0564], ["Sb", "2i", 0.1523, 0.2013, 0.5275], ["Sb", "2i", 0.4591, 0.6063, 0.6516], ["Po", "2i", 0.0883, 0.4925, 0.7103], ["Po", "2i", 0.2341, 0.8636, 0.3738], ["Po", "2i", 0.3374, 0.9441, 0.7648], ["Po", "2i", 0.3815, 0.6213, 0.0971]], "relaxed_in": "r²SCAN+rVV10", "starting_structure": "a guess, made by putting other elements into another crystal's structure, with its cell estimated from like compounds, by learned potentials and a fit to DFT's volumes"}, "values": {"host_band_gap_eV": 0.51, "stable_charges": [0], "further_charges_may_be_stable": true, "transition_levels": [], "formation_energy_with_fermi_level_at_valence_band_top_eV": {"0": 0.68, "-2": 1.79}, "formation_energy_with_fermi_level_in_mid_gap_eV": 0.68, "growth_for_these_energies": {"favours_the_defect": "most", "chemical_potentials_from_elements_at_0_K_eV": {"Po": -0.02}, "in_equilibrium_with": ["the phases into which the crystal would decompose, in its place", "solid Rb₂Po₃ (structure by analogy)", "solid Rb₂Po₅ (structure by analogy)"]}}, "ground_state": {"method": "r²SCAN+rVV10", "program": "our DFT code", "energy_above_hull_meV_per_atom": 18, "magnetic_order": "none"}, "notes_on_the_results": {"notes": ["From another starting structure this defect rearranged the whole cell, so a lower form exists, its energies are upper limits, and its levels may be wrong.", "Aligned by the mean electrostatic potential, HSE06's valence-band top lies 0.14 eV below r²SCAN+rVV10's, and its conduction-band bottom 0.06 eV above r²SCAN+rVV10's, whose gap is 0.30 eV with the supercell's settings. These values leave out spin–orbit coupling, which narrows the ground state's gap by 0.06 eV. Unless it is said below, a deep level stays put while those edges move, so its depth changes by that edge's shift.", "The defect is neutral at every Fermi level, with no level in the gap. No negative state was found to be stable in the gap (though the crossing (0/−2) lies only 0.05 eV inside the conduction band).", "At a charge of 0, its nearest Sb (at first 3.03 Å away) moves about 0.65 Å outwards, and its 2 nearest Po (at first 3.05 to 3.63 Å away) move by up to 0.4 Å inwards.", "At a charge of −2 it or the atoms near it can rearrange, but the best such structure that was found misses being stable by 0.10 eV where it comes nearest: its nearest Sb (at first 3.03 Å away) moves about 0.45 Å inwards, and its 2 nearest Po (at first 3.05 to 3.63 Å away) move by up to 0.3 Å inwards, and two Sb have formed a bond of 3.25 Å.", "These energies put the crystal 18 meV per atom above its competing phases of other formulas, which is within the functional's error, so it is taken as level with them, which narrows the chemical potentials' range or fixes them.", "The remark that a lower form exists rests on a run at a charge of −4, beyond the charges that were calculated here. So a further charge may be stable, but that doesn't show a lower form at any of these."]}, "run_times": {"this_property": ["Our DFT code, r²SCAN single point (14 atoms, 18 k-points): 34 s on 4 vCPUs (Intel Xeon).", "Our DFT code, r²SCAN single point (14 atoms, 90 k-points): 42 s on 16 vCPUs (Intel Xeon).", "Our DFT code, r²SCAN single point with band energies, 5 runs (14 atoms): from 12 s (40 k-points, bands at 4 k-points) to 89 s (48 k-points, bands at 146 k-points) on 16 vCPUs, summing to 3.1 min.", "Our DFT code, HSE06 single point with band energies (14 atoms, 24 k-points, bands at 9 k-points): 3.3 min on 32 vCPUs (AMD EPYC).", "Our DFT code, r²SCAN DFPT Γ-point phonons, permittivity and Born charges with their ground state (14 atoms, 90 k-points): 1.8 h on 32 vCPUs (Intel Xeon).", "Our DFT code, r²SCAN DFPT Γ-point phonons with their ground state (14 atoms, 315 k-points): 9.4 h on 16 vCPUs (Intel Xeon).", "pydefect, finite-size charge corrections, 13 runs: 2 to 4 s each on 4 vCPUs, summing to 40 s.", "Its runs, timed or not, include those on the perfect crystal, and any on an element, but not those behind its hull of competing phases."]}}